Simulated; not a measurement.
{"formula": "AlAs", "space_group": "P6_3/mmc", "property": "surface energy and work function", "of": {"face": "(1 0 -1 0)", "termination": "As, with 2 Al at 1.08 Å beneath it as cut"}, "method": {"name": "r²SCAN on a slab", "program": "dft", "known_error": "In our r²SCAN tests, work functions were 0.2 eV too low on average and up to 0.7 (37 faces of 16 crystals), and five elements' mean surface energies within 21% of measurement; compounds' are untested."}, "notes": ["The surface stress is rough: in our test on one face of a metal, it went from 0.8 to 1.9 N/m with the mesh and the thickness.", "The cut breaks 18.0 Al–As (2.63 Å) bonds per nm², for the two new faces together.", "The slab is bare and stoichiometric. A learned potential (PET-OMat) chose its cut and starting positions, from which r²SCAN relaxed it. A reconstruction may have been missed, and no other thickness was tried.", "The remaining notes are on the crystal's structure and ground state.", "A real form can lie above another if it is made at high pressure or temperature. DFT can also misrank two forms, as r²SCAN puts rutile above anatase, and hcp Co above bcc."], "values": {"surface_energy_J_per_m2": 0.8, "work_function_eV": 5.42, "tensile_surface_stress_averaged_over_directions_N_per_m": -0.7, "outer_atoms_move_out_from_slab_middle_A": {"As": 0.34}}, "structure": {"cell": {"a": 3.761, "c": 5.902}, "sites": [["Al", "2a", 0, 0, 0], ["As", "2c", "1/3", "2/3", 0.25]], "relaxed_in": "r²SCAN", "starting_structure": "a calculated one from the Materials Project", "slab": {"atoms": 40, "thickness_A": 16.3, "surface_cell": {"a": 5.9, "b": 7.52, "gamma": 90.0}}}, "ground_state": {"method": "r²SCAN", "program": "dft", "energy_above_hull_meV_per_atom": 318, "magnetic_order": "none"}, "notes_on_the_results": {"notes": ["Relaxing doubles the face's cell.", "Another cut of this face gives 0.82 J/m².", "The remaining notes are on the crystal's structure and ground state.", "The crystal lies 318 meV per atom above another structure of this formula, a measured one (COD 1540257) in space group F-43m."]}, "run_times": {"this_property": ["The learned potential PET-OMat, first guess at the structure, which DFT may not use (4 atoms): 11 s on 4 vCPUs (AMD EPYC).", "The learned potential PET-OMat, screening and relaxations of candidate slabs, 3 runs (at most 112 atoms): from 48 s (1 face) to 5.3 min (13 faces) on 16 vCPUs (AMD EPYC), summing to 7.0 min.", "r²SCAN relaxation in a fixed cell (48 atoms, 30 k-points, cell with vacuum, 6 steps): 1.8 min on 16 vCPUs (Intel Xeon).", "r²SCAN relaxation in a fixed cell (40 atoms, 35 k-points, cell with vacuum, 7 steps): 5 s on one H100 GPU.", "r²SCAN single point (48 atoms, 64 k-points, cell with vacuum): 5 s on one H100 GPU.", "r²SCAN single point, 2 runs (8 atoms): 48 s (1,600 k-points) and 54 s (1,472 k-points) on 4 vCPUs (Intel Xeon Platinum 8488C).", "r²SCAN single point (40 atoms, 80 k-points, cell with vacuum): 2.0 min on 16 vCPUs (Intel Xeon).", "r²SCAN relaxation in a fixed cell, 2 runs (cell with vacuum, 7 steps): 37 s (20 atoms, 70 k-points) and 50 s (24 atoms, 60 k-points) on 16 vCPUs (AMD EPYC).", "r²SCAN single point, 3 runs: from 12 s (8 atoms, 1,485 k-points) to 32 s (24 atoms, 135 k-points, cell with vacuum) on 16 vCPUs (AMD EPYC), summing to 73 s.", "r²SCAN single point (4 atoms, 3,000 k-points): 24 s on 4 vCPUs (AMD EPYC).", "Together these used 3.7 vCPU-hours and 10 s of an H100.", "These runs were for 4 cuts of its faces together."]}}